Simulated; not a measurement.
{"formula": "CH3OSCl", "space_group": "P2_1/c", "property": "band gap", "method": {"name": "HSE06, without phonons or spin–orbit coupling, but for the values that name the coupling", "program": "dft", "known_error": ""}, "notes": ["Coordinates of k are in the reciprocal axes of the conventional cell."], "values": {"band_gap_eV": 3.33, "gap_type": "direct", "valence_top_at": "zone-boundary point k = (0.5, 0, −1)", "conduction_bottom_at": "zone-boundary point k = (0.5, 0, −1)", "least_direct_gap_eV": 3.33, "band_gap_with_spin_orbit_eV": 3.33}, "structure": {"cell": {"a": 5.188, "b": 8.077, "c": 10.171, "beta": 121.02}, "sites": [["C", "4e", 0.1266, 0.1502, 0.4001], ["H", "4e", 0.0006, 0.7359, 0.0722], ["H", "4e", 0.1772, 0.0356, 0.4649], ["H", "4e", 0.3338, 0.2069, 0.4186], ["O", "4e", 0.1634, 0.7368, 0.8789], ["S", "4e", 0.0857, 0.6025, 0.2997], ["Cl", "4e", 0.4789, 0.5139, 0.3004]], "relaxed_in": "r²SCAN+rVV10", "starting_structure": "a calculated one from the Materials Project"}, "ground_state": {"method": "r²SCAN+rVV10", "program": "dft", "energy_above_hull_meV_per_atom": 264, "band_gap_eV": 2.33, "magnetic_order": "none"}, "notes_on_the_results": {"notes": ["Spin–orbit coupling doesn't change the gap in r²SCAN on this structure, and so is taken not to change HSE06's."]}, "run_times": {"this_property": ["HSE06 single point with band energies (28 atoms, 36 k-points, bands at 4 k-points): 22 s on 16 vCPUs (Intel Xeon).", "r²SCAN single point (28 atoms, 24 k-points): 10 s on 4 vCPUs (Intel Xeon).", "r²SCAN single point (28 atoms, 112 k-points): 7 s on 16 vCPUs (Intel Xeon).", "r²SCAN single point with band energies, 3 runs (28 atoms, 24 k-points): from 7 s (bands at 20 k-points) to 13 s (bands at 71 k-points) on 16 vCPUs (Intel Xeon), summing to 29 s.", "r²SCAN+SOC single point with band energies (28 atoms, 24 k-points, with a search for the band edges over many further k-points): 17 s on 16 vCPUs (Intel Xeon).", "Together these used 21 vCPU-minutes.", "Of these, the runs added for a study of the band edges with spin–orbit coupling (methods run: r²SCAN, r²SCAN+SOC) used 15 vCPU-minutes.", "A calculation may also rest on runs that weren't added for it."]}}